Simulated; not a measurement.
{"formula": "ZnMn2Se4", "space_group": "Fd-3m", "property": "relaxed structure and formation energy", "method": {"name": "r²SCAN", "program": "dft", "known_error": "On magnetic metals in our tests, it missed measured formation enthalpies by 0.08 eV per atom and volumes by 2% on average. Its competing phases and elements may have used any of our builds. Put on one zero, their energies agreed within 0.13 meV per atom in nine of ten, but about one magnetic run in fifty ended in another state."}, "notes": ["A learned potential took the relaxation's first steps, and DFT finished it. No distortion of lower symmetry was looked for, except any that an order of spins or orbitals brings, so the crystal may be unstable against one.", "The hull is built from a list of measured and predicted phases of these elements, in the same method. Most of those were relaxed by a learned potential and then loosely by DFT, which in a few left the potential's cell as it was.", "In our tests the cohesive energies of 22 transition metals missed by 0.4 eV per atom on average, and a compound carries its elements' errors in proportion.", "The states at the Fermi level are averaged over about 0.1 eV.", "The formation energy is relative to hcp Zn, antiferromagnetic δ-Mn (lower in r²SCAN than its usual form) and trigonal Se.", "Our list of phases has no other structure of this formula, so none was compared.", "Without a U, r²SCAN can turn an insulating sulfide or selenide with moments into a metal, as r²SCAN did GaV₄S₈ in our tests, though most such metals had no gap in HSE06 either.", "r²SCAN can give a metal moments that are too large, or that the real one lacks, and can choose the wrong order."], "caution": "Some of these results are doubtful; see the notes after them.", "structure": {"origin_choice": 2, "cell": {"a": 10.656}, "sites": [["Zn", "8a", 0.125, 0.125, 0.125], ["Mn", "16d", 0.5, 0.5, 0.5], ["Se", "32e", 0.2578, 0.2578, 0.2578]], "relaxed_in": "r²SCAN", "before_relaxation": {"source": "a calculated one from the Materials Project", "space_group": "Fd-3m", "origin_choice": 2, "cell": {"a": 10.663}, "sites": [["Zn", "8a", 0.125, 0.125, 0.125], ["Mn", "16d", 0.5, 0.5, 0.5], ["Se", "32e", 0.2578, 0.2578, 0.2578]]}}, "values": {"formation_energy_eV_per_atom": -0.768, "energy_above_hull_meV_per_atom": 33, "cohesive_energy_eV_per_atom": 3.35, "band_gap_eV": 0.0, "states_at_fermi_level_per_eV_per_atom": 0.39, "unenhanced_sommerfeld_coefficient_mJ_per_K2_per_mol_of_atoms": 0.91, "density_g_per_cm3": 5.39, "volume_Å3_per_atom": 21.61, "magnetic_order": "ferromagnetic", "kind_of_order_is_decided_in_this_method": true, "net_moment_μB_per_formula_unit": 8.0, "dimensions_of_bonding": 3, "is_polar": false, "nearest_neighbours_Å": {"Zn–Se": 2.45, "Mn–Se": 2.58}, "neighbours": {"Zn": "4 Se at 2.45 Å [ZnSe₄ tetrahedron]", "Mn": "6 Se at 2.58 Å [MnSe₆ octahedron, angles 86 to 94°]", "Se": "1 Zn at 2.45 Å and 3 Mn at 2.58 Å"}, "shortest_distances_of_other_pairs_Å": {"Mn–Mn": 3.77}, "lowest_mixture_of_other_formulas": [{"formula": "MnSe2", "space_group": "P-3m1", "share_of_atoms": 0.429, "formation_energy_eV_per_atom": -0.675, "structure_is_by_analogy": true}, {"formula": "MnSe", "space_group": "F-43m", "share_of_atoms": 0.286, "formation_energy_eV_per_atom": -0.94, "structure_is_from": "the Materials Project"}, {"formula": "ZnSe", "space_group": "F-43m", "share_of_atoms": 0.286, "formation_energy_eV_per_atom": -0.851, "structure_is_from": "the Materials Project"}], "energy_above_that_mixture_meV_per_atom": 33}, "notes_on_the_results": {"notes": ["Through its 4 Se, Zn shares corners with 12 Mn. Through its 6 Se, Mn shares edges with 6 Mn, and corners with 6 Zn.", "The MnSe₂ in the mixture lies 46 meV per atom below a measured form, which is in space group Pa-3 (COD 1010097).", "The MnSe in the mixture lies 40 meV per atom below its usual form, which is in space group Fm-3m (COD 1541251).", "The relaxed crystal is itself among the listed phases, one from the Materials Project, and the Materials Project or the COD lists a sample in its space group.", "The Mn ions lie on a symmetry axis and, by a rough count from the net moment, may have their d level partly filled, and no run started from a Jahn–Teller distortion that alternates from ion to ion. So r²SCAN could have missed a gap that needs such a distortion, or an order of the orbitals or charges."]}, "run_times": {"relaxation_and_ground_state": ["r²SCAN single point, 2 runs (14 atoms, spin-polarised): 5 s (3×3×3 k-mesh) and 18 s (6×6×6 k-mesh, light settings) on 4 vCPUs (AMD EPYC).", "r²SCAN single point, 6 runs (spin-polarised): from 11 s (14 atoms, 6×6×6 k-mesh, light settings) to 43 s (28 atoms, 196 k-points) on 16 vCPUs (AMD EPYC), summing to 2.3 min.", "r²SCAN relaxation, 2 runs (spin-polarised, 5 steps): 16 s (14 atoms, 5×5×5 k-mesh) and 33 s (28 atoms, 64 k-points) on 16 vCPUs (AMD EPYC).", "r²SCAN single point with band energies, 2 runs (14 atoms, 7×7×7 k-mesh, spin-polarised): 10 s (bands at 2 k-points) and 18 s (bands at 47 k-points) on 16 vCPUs (AMD EPYC).", "Together these used 58 vCPU-minutes."]}}